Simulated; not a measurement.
{"step": "Ge• + H₂ → Ge–H + H", "site": "a dangling bond on Ge, backed by three Ge", "place": "2.3 Å into the Ge from interface 1, Ge(001) under GeO₂", "stack": "GeO₂ on Ge(001) (model 2)", "series": ["the step X• + H₂ → X–H + H (X is the site's own atom), at the dangling bonds in a stack of GeO₂ on Ge(001) (model 2)"], "model": "The clean cell has 192 atoms and is 11.4 × 11.4 Å in the plane. It repeats 18 Å of Ge and 10 Å of amorphous GeO₂, with no vacuum. In the plane the Ge has r²SCAN's lattice constant (a = 5.677 Å). The film is one small, fully bonded network of about 3.7 g/cm³, which stands in for the glass. The channel's atoms with one, two and three bonds to O number 3, 6 and 1 at interface 1, and 3, 3 and 4 at interface 2. The cell is one of 48 networks that were annealed by switching bonds under a model of springs, with four H atoms on chosen sorts of site. The learned potential PET-MAD relaxed the lowest, and r²SCAN chose among eight for a low energy, a clean gap, a small field in the channel and a usual density. The cell was aged until 47 anneals and pushes with PET-MAD proposed nothing that r²SCAN put 0.01 eV lower. r²SCAN then relaxed its atoms and its period. A real interface has many local structures, and this is only one.", "method": "Plane-wave PAW DFT in our DFT code, with waves that fade out about a cutoff of 510 eV and end at 561, the one k-point (¼, ¼, ¼) and 0.01 eV of Gaussian smearing. A model of springs sketched routes for this step, with its possible partners and the sides from which they meet. A learned potential followed those, and proposed 2 routes. The meta-GGA r²SCAN took a single point at each one's top, and relaxed the ends of each, with all atoms free in a fixed lattice. It ran a climbing-image nudged elastic band of five inner images on 2 of them, and the one with about the lowest top is given, with a preference for the named bonds and for low ends. The screened hybrid HSE06 then relaxed that route's ends and band again. The values in the double range-separated hybrid HISS and the long-range corrected hybrid LC-ωPBE are single points on HSE06's structures. The values in r²SCAN+rVV10 and the GGA RPBE are single points on r²SCAN's structures. The periodic images of each stage's fitted dipole are removed by this study's own model of layered dielectrics. Every functional's start, top and end were solved with a search for lower electronic states. This is one step at one site of one model, and another mechanism can be lower. The energies have no vibrations, tunnelling or temperature.", "known_errors": "Against 10 measured activation energies of H₂'s reaction with dangling bonds and of the H's loss, with zero-point terms, HSE06 was 0.35 eV off on average (16% of their size). That missed our marks, but beat predicting no change between like cases. The others' mean misses were: HISS 0.36 eV (17%), r²SCAN 0.39 eV (18%). At the Si and Ge of a channel, its barriers counted from H₂ in the gas were on average 0.33 eV too low (21%), and its energies to free an H atom 0.48 eV too high (18%). Some of the measured barriers count from H₂ dissolved in the oxide, which could move that first error by 0.1 eV (6%) either way. Those are all in Si, SiGe, SiC or SiO₂, and no other material's, passivant's or step's energy was checked. In 162 cases drawn at random, a wider search from another seed found a top over 0.1 eV lower in r²SCAN for 11, by up to 1.05 eV (65% of its barrier). In 124 cases, VASP's r²SCAN barrier on the same structures differed by 0.01 eV on average (0.9%). A site alone was relaxed once from the clean stack's structure, with no search for lower forms. ", "notes": ["In HSE06 and r²SCAN the H that is given off ends bonded to Ge81, and not as a free atom.", "In HSE06, HISS, r²SCAN, r²SCAN+rVV10 and RPBE the end has a hole in the stack's own bands, or on atoms further from the site. Its energy then may depend on this thin cell, so no barrier or reaction energy uses it.", "In LC-ωPBE the end has spin or a change of bonds elsewhere in the stack. Its energy then depends on this thin cell, so no barrier or reaction energy uses it."], "conventions": "The reaction energy is the end's less the start's. Each is this route's own local minimum, with the reactants or the products side by side, and their lowest form can lie well under it. Atoms keep their numbers in the clean stack, but for added ones and the site's own H, which follow those, and z runs across the layers. Each near atom is given in one periodic image, so a bond may cross the cell's edge. An IAO charge is an atom's charge in our DFT code's intrinsic atomic orbitals.", "bonds_in_HSE06": {"broken": ["Ge73–Ge81", "H193–H194"], "formed": ["Ge81–H194", "Ge90–H193"]}, "barrier_eV": {"HSE06": 1.11, "HISS": 1.22, "LC-ωPBE": 1.3, "r²SCAN": 1.11, "r²SCAN+rVV10": 1.11, "RPBE": 1.04}, "eV over the neutral dangling bond alone and H₂ in the gas": {"start": {"HSE06": 0.14, "HISS": 0.09, "LC-ωPBE": 0.12, "r²SCAN": 0.07, "r²SCAN+rVV10": -0.03, "RPBE": 0.4}, "top": {"HSE06": 1.25, "HISS": 1.31, "LC-ωPBE": 1.41, "r²SCAN": 1.18, "r²SCAN+rVV10": 1.09, "RPBE": 1.44}}, "eV over the neutral passivated site alone and a free H atom": {"start": {"HSE06": -1.27, "HISS": -1.22, "LC-ωPBE": -1.06, "r²SCAN": -1.45, "r²SCAN+rVV10": -1.51, "RPBE": -1.3}, "top": {"HSE06": -0.16, "HISS": 0.0, "LC-ωPBE": 0.24, "r²SCAN": -0.34, "r²SCAN+rVV10": -0.4, "RPBE": -0.26}}, "reaction_energy_between_the_separated_parts_eV": {"HSE06": 1.4, "HISS": 1.31, "LC-ωPBE": 1.18, "r²SCAN": 1.52, "r²SCAN+rVV10": 1.49, "RPBE": 1.69}, "agreement_of_the_functionals": {"spread_of_the_barrier": "0.26 eV, or 23% of HSE06's barrier"}, "paths": {"HSE06": {"distance_along_it_angstrom": [0.0, 1.06, 3.27, 4.89, 6.02, 7.35, 8.51], "uncorrected_energy_eV": [0.0, 0.0, 0.14, 0.41, 0.77, 1.11, 0.91], "lengths_angstrom": {"Ge73–Ge81": [2.5, 2.5, 2.49, 2.47, 2.46, 2.61, 3.47], "Ge81–H194": [4.36, 4.28, 3.09, 3.08, 3.01, 1.94, 1.57], "Ge90–H193": [3.0, 2.96, 2.97, 2.22, 1.54, 1.53, 1.53], "H193–H194": [0.75, 0.75, 0.75, 0.76, 1.86, 2.57, 2.72]}}, "r²SCAN": {"distance_along_it_angstrom": [0.0, 0.61, 2.03, 3.78, 5.23, 6.78, 7.91], "uncorrected_energy_eV": [0.0, 0.04, 0.1, 0.3, 0.87, 1.11, 0.91], "lengths_angstrom": {"Ge73–Ge81": [2.5, 2.5, 2.5, 2.48, 2.46, 2.65, 3.45], "Ge81–H194": [4.4, 4.47, 3.86, 3.09, 3.05, 1.9, 1.57], "Ge90–H193": [3.02, 2.62, 2.59, 2.39, 1.56, 1.53, 1.53], "H193–H194": [0.75, 0.74, 0.75, 0.75, 1.55, 2.59, 2.71]}}}, "hydrogen's_vibrations_in_r²SCAN": {"moving_atoms_with_all_others_held": ["H193", "H194"], "harmonic_modes_per_cm": {"start": [227, 315, 326, 403, 486, 4345], "top": ["466i", 428, 550, 598, 671, 2075], "end": [562, 639, 675, 691, 1892, 2084], "H₂ in the gas": [4437]}, "zero_point_energy_to_add_eV": {"barrier": {"H": -0.11, "D": -0.078}, "top_over_H₂_in_the_gas": {"H": -0.01, "D": -0.01}, "reverse_barrier": {"H": -0.138, "D": -0.097}, "reaction_energy": {"H": 0.027, "D": 0.019}}}, "rates": {"about": "Estimates as (kT/h) exp(−barrier/kT), with any zero-point term above, and with no entropy or tunnelling. They are for atoms that already lie as at that end, so the supply of a reactant isn't in them. A barrier under 0.15 eV has none, nor has a path with no top between its ends, or an end that is held or that lies over a dip. The isotope ratio is from the harmonic partition functions of the modes above. An error of 0.1 eV is a factor of 18 at 125 °C, and of 6 at 400 °C.", "forward at 125 °C": {"log10_per_second": {"HSE06": 0.3, "HISS": -1.1, "LC-ωPBE": -2.1, "r²SCAN": 0.3, "r²SCAN+rVV10": 0.3, "RPBE": 1.1}, "spread_in_decades": 3.2, "rate_over_that_with_D_for_every_moving_H": 4.0}, "forward at 400 °C": {"log10_per_second": {"HSE06": 5.7, "HISS": 4.8, "LC-ωPBE": 4.2, "r²SCAN": 5.7, "r²SCAN+rVV10": 5.7, "RPBE": 6.2}, "spread_in_decades": 2.0, "rate_over_that_with_D_for_every_moving_H": 2.6}}, "electrons_in_HSE06": {"gap of Ge, eV": 0.67, "start": {"iao_charges": {"H193": 0.01, "H194": -0.01, "Ge90": -0.03}, "hirshfeld_spins": {"Ge90": 0.5}, "localised orbitals over the valence edge of Ge": [{"eV": 0.66, "spin": "down", "filling": 0.0, "largest_shares": {"Ge90": 0.34, "Ge81": 0.06, "Ge82": 0.06}}]}, "top": {"iao_charges": {"H193": -0.02, "H194": -0.04, "Ge90": 0.03}, "hirshfeld_spins": {"H194": 0.26, "Ge73": 0.1, "Ge79": 0.07, "Ge76": 0.07}, "localised orbitals over the valence edge of Ge": [{"eV": 0.29, "spin": "down", "filling": 0.0, "largest_shares": {"H194": 0.23, "Ge73": 0.08, "Ge79": 0.06, "Ge76": 0.06}}]}, "end": {"iao_charges": {"H193": -0.02, "H194": -0.07, "Ge90": 0.01}, "hirshfeld_spins": {"Ge73": 0.43}}}, "ends_in_HSE06": {"start": [{"atom": "H193", "bonds_angstrom": {"H194": 0.746}}, {"atom": "H194", "bonds_angstrom": {"H193": 0.746}}, {"atom": "Ge90", "bonds_angstrom": {"Ge97": 2.405, "Ge81": 2.428, "Ge82": 2.432}, "bond_angles_degrees": [100.2, 106.6, 118.5]}], "end": [{"atom": "H193", "bonds_angstrom": {"Ge90": 1.533}}, {"atom": "H194", "bonds_angstrom": {"Ge81": 1.569}}, {"atom": "Ge90", "bonds_angstrom": {"H193": 1.533, "Ge97": 2.39, "Ge81": 2.408, "Ge82": 2.416}, "bond_angles_degrees": [100.7, 103.9, 107.4, 107.6, 110.5, 125.1]}]}, "near_atoms_in_HSE06_angstrom": {"start": {"H194": [0.26, -1.54, 3.02], "Ge81": [-1.43, -1.24, -0.98], "Ge84": [1.35, 1.56, -0.9], "Ge76": [0.0, 0.14, -2.4], "H193": [0.77, -1.08, 2.73], "Ge90": [0.06, -2.67, 0.29], "Ge113": [-2.88, 0.07, 0.55], "Ge8": [-0.11, 2.91, 0.57], "Ge95": [3.1, 0.52, 0.52], "Ge120": [-1.75, 1.7, 2.05], "O156": [2.5, 0.45, 2.19], "O167": [-1.17, 0.9, 3.53], "Ge73": [-2.88, -2.75, -2.36], "O157": [-2.7, -2.85, 2.27], "Ge77": [2.84, -2.74, -2.31], "Ge97": [-1.54, -3.98, 1.52], "Ge82": [1.46, -4.25, -0.92], "Ge122": [2.54, 1.59, 3.53], "O186": [1.64, 0.64, 4.71], "O172": [3.11, -3.08, 2.76], "Ge107": [-1.68, 0.15, 5.03], "O153": [0.59, -3.86, 3.93], "O136": [-1.0, -1.47, 5.28], "Ge110": [2.24, -3.4, 4.23], "Ge106": [-0.18, -5.24, 3.11], "O170": [2.38, -2.12, 5.39], "Ge96": [4.27, -4.19, 1.93], "Ge123": [2.23, -0.47, 5.91]}, "top, those over 0.1 Å from the start": {"H194": [0.0, 0.0, 0.0], "Ge81": [-1.31, -1.13, -0.87], "Ge84": [1.28, 1.5, -0.85], "H193": [0.95, -1.96, 1.36], "O153": [0.58, -3.79, 3.84]}, "end, those over 0.1 Å from the start": {"H194": [0.02, 0.08, 0.6], "Ge81": [-0.9, -0.75, -0.36], "Ge84": [1.4, 1.67, -0.97], "H193": [1.06, -2.28, 1.46], "Ge90": [0.09, -2.81, 0.39], "Ge113": [-2.96, 0.15, 0.63], "Ge97": [-1.62, -4.05, 1.52], "O153": [0.56, -3.8, 3.84]}}, "other_routes_in_r²SCAN": ["Its top lies 0.26 eV over the given one's."], "run_times": ["r²SCAN relaxation in our DFT code (192 atoms): 68 s on 16 vCPUs (AMD EPYC).", "r²SCAN single point with a search for lower states in our DFT code (192 atoms): 164 s on 16 vCPUs (AMD EPYC).", "sketches of the reaction's routes from a model of springs: 5 s on 2 vCPUs (AMD EPYC).", "searches for saddles and their ends with a learned potential, and not DFT (193 atoms): 22 s on one shared H100.", "r²SCAN single point in our DFT code, 2 runs (193 atoms): 221 to 228 s each on 16 vCPUs (AMD EPYC 9755).", "r²SCAN relaxation of a reaction's end in our DFT code, 5 runs (193 atoms): 269 to 1,443 s each on 16 vCPUs (AMD EPYC 9R45, Intel Xeon, Intel Xeon 6975P-C, Intel Xeon Platinum 8488C).", "r²SCAN elastic band in our DFT code, 2 runs (193 atoms): 1,899 to 6,293 s each on 32 vCPUs (Intel Xeon).", "r²SCAN single point with a search for lower states in our DFT code, 4 runs (191 to 193 atoms): 15 to 17 s each on one H100.", "r²SCAN relaxation of a reaction's end in our DFT code (191 atoms): 14 s on one H100.", "HSE06 relaxation in our DFT code (192 atoms): 273 s on 32 vCPUs (AMD EPYC).", "HSE06 single point with a search for lower states in our DFT code (192 atoms): 41 s on one H200.", "HSE06 relaxation of a reaction's end in our DFT code, 3 runs (191 to 193 atoms): 21 to 25 s each on one H100.", "HSE06 elastic band in our DFT code (193 atoms): 302 s on one H100.", "HSE06 single point with a search for lower states in our DFT code, 4 runs (191 to 193 atoms): 42 to 61 s each on one H100.", "HISS single point with a search for lower states in our DFT code, 4 runs (191 to 193 atoms): 57 to 73 s each on one H100.", "HISS single point with a search for lower states in our DFT code (192 atoms): 61 s on one H200.", "RPBE single point with a search for lower states in our DFT code, 4 runs (191 to 193 atoms): 13 to 15 s each on one H100.", "RPBE single point with a search for lower states in our DFT code (192 atoms): 229 s on 16 vCPUs (Intel Xeon).", "r²SCAN+rVV10 single point with a search for lower states in our DFT code, 4 runs (191 to 193 atoms): 15 to 17 s each on one H100.", "r²SCAN+rVV10 single point with a search for lower states in our DFT code (192 atoms): 323 s on 16 vCPUs (Intel Xeon).", "LC-ωPBE single point with a search for lower states in our DFT code, 4 runs (191 to 193 atoms): 93 to 117 s each on one H100.", "LC-ωPBE single point with a search for lower states in our DFT code (192 atoms): 74 s on one H200.", "r²SCAN displacements of hydrogen in our DFT code, 3 runs (193 atoms): 1,082 to 1,847 s each on 16 vCPUs (AMD EPYC 9755, Intel Xeon, Intel Xeon 6975P-C)."]}